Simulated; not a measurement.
{"formula": "Ta4Ru5Rh", "space_group": "C2/m", "property": "plasma frequency and Fermi velocity", "method": {"name": "r²SCAN", "program": "The DFT code and BoltzTraP2 26.3.1", "known_error": "In our tests on 28 metals, its plasma frequencies missed the measured ones by 13% in the median and were mostly too high, most of all in the magnets Fe and FeSn, at 1.7 and 2.6 times the measured."}, "notes": ["BoltzTraP2 interpolated the bands from 403 irreducible k-points. The sums over the Fermi surface are at 300 K, without spin–orbit coupling. The plasma frequency is Drude's, unscreened. All electrons are taken to have one mean free path λ, which isn't calculated. Correlations that make electrons heavier are left out."], "values": {"plasma_frequency_eV": 2.99, "rms_fermi_velocity_1e5_m_per_s": 3.4, "resistivity_times_mean_free_path_1e-16_ohm_m2": 21.2, "lowest_plasma_frequency_eV": 2.06, "highest_plasma_frequency_eV": 3.8, "resistivity_times_mean_free_path_along_best_axis_1e-16_ohm_m2": 13.9, "resistivity_times_mean_free_path_along_worst_axis_1e-16_ohm_m2": 38.8}, "structure": {"cell": {"a": 14.285, "b": 4.204, "c": 5.438, "beta": 110.05}, "sites": [["Ta", "4i", 0.1977, 0, 0.6308], ["Ta", "4i", 0.4152, 0, 0.1504], ["Ru", "2a", 0, 0, 0], ["Ru", "4i", 0.2051, 0, 0.1231], ["Ru", "4i", 0.3858, 0, 0.6412], ["Rh", "2c", 0, 0, 0.5]], "relaxed_in": "r²SCAN", "starting_structure": "a calculated one from the Alexandria database"}, "ground_state": {"method": "r²SCAN", "program": "dft", "energy_above_hull_meV_per_atom": 5, "magnetic_order": "none"}, "notes_on_the_results": {"notes": ["The plasma frequency is 3.80 eV at 3° from c, 2.85 along b and 2.06 at 3° from the normal to the bc plane, with a root mean square of 2.99. On their own k-mesh, these sums have 0.46 states per eV and atom at the Fermi level.", "The resistivity times λ is 13.9 × 10⁻¹⁶ Ω m² at 2° from c, 22.5 along b and 38.8 at 2° from the normal to the bc plane, with a harmonic mean of 21.2."]}, "run_times": {"this_property": ["r²SCAN single point with band energies, 3 runs (10 atoms, 315 k-points): from 12 s (bands at 137 k-points) to 21 s (bands at 320 k-points) on 16 vCPUs (AMD EPYC), summing to 48 s.", "BoltzTraP2, band interpolation and Boltzmann transport, 2 runs (10 atoms, 6 bands): 4 s (137 irreducible k-points) and 5 s (403 irreducible k-points) on 4 vCPUs (AMD EPYC).", "Together these used 13 vCPU-minutes."]}}